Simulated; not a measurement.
{"formula": "La2Pd4AuSb3", "space_group": "P-4m2", "property": "orbital make-up of the electronic states", "method": {"name": "r²SCAN, with Löwdin's projections of the states", "program": "our DFT code", "known_error": "In our tests on 61 crystals, our DFT code and VASP agreed within 0.05 eV on a centre and 1 point on a share nine times in ten, but another choice of orbitals often changes a share by 10 to 60% of itself, and typically moves a centre by 0.1 eV, or by 0.3 for an early metal's d and 0.7 for a metal's p."}, "notes": ["Our DFT code projects the states on free atoms' orbitals, made orthogonal by Löwdin's method, and our own script averages over energy, so counts and shares are approximate.", "A shell's centre is the mean energy of the middle 80% of its filled states, over all its element's atoms, and its marks are the means around their 10% and 90% points. Its count includes its share of the bonds, so a formally empty shell has one too.", "Energies are from the Fermi level, and states are counted down to −12 eV, or −17 for La 5d, Sb 5s and Sb 5p. A shell may have gaps between its marks, so its centre is a mean and needn't be a level. Weight in a distant band can pull a mark far out, and the centre too.", "Densities of states are of both spins, and are converged to about 5%, except beside narrow peaks and in dips. Those at the Fermi level are averaged over about 0.1 eV, so beside a steep edge they take in its tail.", "The rest of the states lies in shells that aren't named, such as most elements' outer s, or in no orbital, as between the atoms. Most metals' empty p shells aren't projected on, so their neighbours' counts and shares take in part of that weight.", "The d shell of La is wide enough to take in part of the neighbours' states, so its weight in the filled states and at the Fermi level can be too high.", "The f shell of La is empty in the free atom, so its count is mixed in from other states, and its weight in the filled states and at the Fermi level depends much on the projection.", "These states are calculated without spin–orbit coupling, which would split Au 5d and Sb 5p."], "values": {"filled_shells": {"La 5d": {"electrons_per_atom": 2.1, "centre_eV": -2.43, "lower_mark_eV": null, "upper_mark_eV": -0.3}, "La 4f": {"electrons_per_atom": 0.2, "centre_eV": -1.8, "lower_mark_eV": -4.8, "upper_mark_eV": -0.2}, "Pd 4d": {"electrons_per_atom": 9.3, "centre_eV": -3.29, "lower_mark_eV": -5.0, "upper_mark_eV": -1.6}, "Au 5d": {"electrons_per_atom": 9.7, "centre_eV": -4.46, "lower_mark_eV": -5.5, "upper_mark_eV": -2.2}, "Sb 5s": {"electrons_per_atom": 1.5, "centre_eV": -10.04, "lower_mark_eV": -10.7, "upper_mark_eV": -5.1}, "Sb 5p": {"electrons_per_atom": 3.5, "centre_eV": -3.42, "lower_mark_eV": -5.6, "upper_mark_eV": -0.7}}, "states_at_the_fermi_level_per_eV_per_atom": 0.36, "mean_states_per_eV_per_atom_in_ranges_from_the_fermi_level": {"−1.5 to 0 eV": 0.6, "−0.3 to 0 eV": 0.48, "0 to 0.3 eV": 0.35, "0 to 1.5 eV": 0.42}, "shares_at_the_fermi_level_percent": {"Sb 5p": 29, "La 5d": 28, "Pd 4d": 24, "La 4f": 5, "Sb 5s": 2, "Au 5d": 2, "the rest": 10}, "states_at_the_fermi_level_per_eV_per_atom_of_its_element": {"La 5d": 0.49, "La 4f": 0.094, "Pd 4d": 0.22, "Au 5d": 0.069, "Sb 5s": 0.024, "Sb 5p": 0.34}}, "structure": {"cell": {"a": 4.589, "c": 10.614}, "sites": [["La", "2g", 0, 0.5, 0.2473], ["Pd", "1a", 0, 0, 0], ["Pd", "1b", 0.5, 0.5, 0], ["Pd", "2g", 0, 0.5, 0.6277], ["Au", "1c", 0.5, 0.5, 0.5], ["Sb", "1d", 0, 0, 0.5], ["Sb", "2g", 0, 0.5, 0.8695]], "relaxed_in": "r²SCAN", "starting_structure": "a calculated one from the Alexandria database"}, "ground_state": {"method": "r²SCAN", "program": "our DFT code", "energy_above_hull_meV_per_atom": 9, "magnetic_order": "none"}, "notes_on_the_results": {"notes": ["Part of La 5d lies far down, among the s bands, which pull its lower mark down to −7.1 eV, so that isn't given as a value.", "Within 1.5 eV of the Fermi level the density of states, per eV and atom and averaged over about 0.1 eV, is highest (0.84) at −1.05 eV. Within 1.5 eV of the Fermi level it is lowest (0.35) at +1.30 eV."]}, "run_times": {"this_property": ["Our DFT code, r²SCAN single point with density of states (10 atoms, 256 k-points, 1,372-point k-mesh for the density of states): 41 s on 16 vCPUs (AMD EPYC)."]}}